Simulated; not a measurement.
{"formula": "Sc6CuAg5", "space_group": "Immm", "property": "Bader charges", "method": {"name": "r²SCAN, with Bader's analysis of the density", "program": "our DFT code", "known_error": "In our tests on over 100 crystals, our DFT code's and VASP's mean charges of an element differed by 0.01 e in the median, and by about 0.3 e at most, in perchlorates, where our DFT code's match a calculation with all the electrons."}, "notes": ["Sites are numbered by element in the order of the structure's list, and are given only where an element's atoms differ by 0.05 e or more.", "A Bader charge is not an oxidation state: in a salt it's usually smaller, and in an alloy it also counts how the atoms share the space.", "Our own script averages the atoms' charges, and gives any maximum of the density on a bond between two like atoms of a non-metal or metalloid to those atoms.", "Electrons between the atoms, as in an electride, count as an atom's unless the density has a maximum there."], "values": {"mean_charges_e": {"Sc": 1.54, "Cu": -1.53, "Ag": -1.54}, "charges_of_unlike_sites_e": {"Ag1": -1.56, "Ag2": -1.58, "Ag3": -1.48}, "mean_basin_volumes_Å3": {"Sc": 12.1, "Cu": 24.2, "Ag": 27.3}}, "structure": {"cell": {"a": 4.781, "b": 6.797, "c": 14.352}, "sites": [["Sc", "4g", 0, 0.2396, 0], ["Sc", "8l", 0, 0.2554, 0.3377], ["Cu", "2b", 0, 0.5, 0.5], ["Ag", "2c", 0.5, 0.5, 0], ["Ag", "4i", 0, 0, 0.1716], ["Ag", "4j", 0.5, 0, 0.3325]], "relaxed_in": "r²SCAN", "starting_structure": "a calculated one from the Alexandria database"}, "ground_state": {"method": "r²SCAN", "program": "our DFT code", "energy_above_hull_meV_per_atom": 8, "magnetic_order": "none"}, "run_times": {"this_property": ["Our DFT code, r²SCAN single point with Bader charges (12 atoms, 432 k-points): 14 s on 16 vCPUs (AMD EPYC)."]}}